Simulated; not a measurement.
{"formula": "InCrF4", "space_group": "C2/m", "property": "effective masses", "method": {"name": "r²SCAN+U+rVV10 without spin–orbit coupling or phonons, as the bare bands' conductivity masses, averaged over each edge's carriers at 300 K", "program": "The DFT code and BoltzTraP2 26.3.1"}, "notes": ["The layers lie in the ab plane.", "A carrier's mass is the harmonic mean over directions.", "The distance to the next band is the least at one k-point, among the states within 0.1 eV of the edge.", "A density-of-states mass is that of one band with both spins which would hold as many carriers.", "Spin–orbit coupling on its heavy atoms can change the masses markedly.", "The moments are held in their order, which a real crystal may have lost at 300 K. Another order, even of nearly the same energy, can halve or double a heavy mass.", "These masses can depend strongly on the U, and with the same U two codes differed by a quarter in one of our tests. Real carriers in such a crystal may hop as small polarons, which are left out.", "Coordinates of k are in the reciprocal axes of the conventional cell.", "The remaining notes are on the crystal's structure and ground state.", "In our tests on five chlorides and bromides, the gap in r²SCAN with a U was up to 1.5 eV too narrow. We have tested no fluoride, whose gap may be several eV too narrow.", "r²SCAN+U+rVV10 can choose the wrong magnetic order, or give one to a crystal that really has none."], "caution": "Some of these results are doubtful; see the notes after them.", "values": {"electron_mass_mₑ": 7.4, "electron_masses_by_direction_mₑ": {"along c": 5.1, "along b": 5.5, "normal to the bc plane": 39}, "electron_mass_within_layers_mₑ": 9.4, "electron_density_of_states_mass_mₑ": 6.9, "effective_density_of_conduction_states_at_300_K_per_cm3": 4.6e+20, "conduction_bottom_at": "near k = (0.05, 0.29, −0.5)", "distance_to_the_next_conduction_band_of_its_spin_eV": 0.0, "distance_to_the_conduction_bottom_of_the_other_spin_eV": 0.64, "hole_mass_mₑ": 0.6, "hole_masses_by_direction_mₑ": {"along b": 0.27, "at 3° from c": 0.84, "at 3° from the normal to the bc plane": 14}, "hole_mass_within_layers_mₑ": 0.51, "hole_density_of_states_mass_mₑ": 0.79, "effective_density_of_valence_states_at_300_K_per_cm3": 1.8e+19, "valence_top_at": "Γ", "distance_to_the_next_valence_band_of_its_spin_eV": 2.27, "distance_to_the_valence_top_of_the_other_spin_eV": 0.14}, "structure": {"cell": {"a": 12.94, "b": 5.898, "c": 5.102, "beta": 99.91}, "sites": [["In", "4i", 0.2332, 0, 0.7016], ["Cr", "4g", 0, 0.2503, 0], ["F", "4i", 0.021, 0, 0.2473], ["F", "4i", 0.4753, 0, 0.7527], ["F", "8j", 0.1446, 0.2507, 0.9801]], "relaxed_in": "r²SCAN+U+rVV10 (U = 1 eV on Cr)", "starting_structure": "a calculated one from the Alexandria database"}, "ground_state": {"method": "r²SCAN+U+rVV10", "program": "dft", "energy_above_hull_meV_per_atom": 49, "magnetic_order": "ferromagnetic", "kind_of_order_is_decided_in_this_method": false}, "notes_on_the_results": {"notes": ["HSE06 puts the conduction bottom near k = (0.33, 0.33, −0.5), so the electrons' masses may differ from these.", "The gap of these bands, 1.20 eV, is well under HSE06's, 2.06, but HSE06 can overstate the gaps of such compounds, so either may be the nearer.", "The interpolation failed our checks on a uniform k-mesh of 280 points, so these masses are from one of 2,240, with any finer points near the band edges.", "The remaining notes are on the crystal's structure and ground state.", "The crystal's relaxation moved far from the starting structure.", "The crystal's relaxation began in space group P-1 with 12 atoms in the primitive cell, and ended within 0.03 Å of the higher symmetry of space group C2/m.", "Another structure of this formula, one from Alexandria in space group C2/c, lies 47 meV per atom below the crystal.", "The magnetic order is undecided, since the lowest states are too close to rank with confidence.", "The gap depends on the order: in r²SCAN+U+rVV10 and on the same k-points, another state, with opposed spins and no net moment, has a gap that is 0.18 eV wider."], "on_the_method": {"known_error": "We have no test on magnets or on bands as narrow as its electrons', whose masses depend strongly on the functional and the U, and whose real carriers often hop as small polarons."}}, "run_times": {"this_property": ["r²SCAN+U+rVV10 single point with band energies, 27 runs (12 atoms, 240 k-points, spin-polarised): from 15 s (bands at 1 k-point) to 47 s (bands at 550 k-points) on 16 vCPUs (AMD EPYC), summing to 16 min.", "BoltzTraP2, band interpolation and Boltzmann transport (12 atoms, 5 bands, 677 irreducible k-points): 11 s on 4 vCPUs (Intel Xeon).", "BoltzTraP2, band interpolation and Boltzmann transport, 2 runs (12 atoms, 5 bands): 84 s (1,925 irreducible k-points) and 6.4 min (5,444 irreducible k-points) on 32 vCPUs.", "Together these used 8.3 vCPU-hours."]}}